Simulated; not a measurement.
{"formula": "Ni2MnGa", "space_group": "Fm-3m", "property": "relaxed structure and ground state", "method": {"name": "LDA", "program": "dft", "in_general": "The crystal is relaxed with density functional theory in a plane-wave PAW code, using LDA, the local density approximation, with spin. DFT starts from a learned potential's guess (PET-MAD or PET-OMat) where that lies near the starting structure, and from the starting structure too where the guess goes far. A few collinear magnetic orders are tried wherever a moment survives, and the relaxation keeps the starting symmetry unless such an order lowers it. All this is at 0 K, for perfectly ordered crystals, without zero-point energy, spin–orbit coupling, a Hubbard U or long-range dispersion forces.", "caveats": ["Its PAW files were made for PBE, and in tests two programs' LDA formation energies typically differed by 0.01 eV per atom, and by 0.02 in oxides."]}, "values": {"volume_Å3_per_atom": 11.21, "density_g_per_cm3": 8.97, "formation_energy_eV_per_atom": -0.206, "band_gap_eV": 0.0, "magnetic_order": "ferromagnetic", "net_spin_moment_μB_per_formula_unit": 3.79, "largest_atomic_spin_moment_μB": 3.01}, "structure": {"cell": {"a": 5.639}, "sites": [["Ni", "8c", 0.25, 0.25, 0.25], ["Mn", "4a", 0, 0, 0], ["Ga", "4b", 0.5, 0.5, 0.5]], "relaxed_in": "LDA", "starting_structure": "a calculated one from the Materials Project", "before_relaxation": {"space_group": "Fm-3m", "cell": {"a": 5.768}, "sites": [["Ni", "8c", 0.25, 0.25, 0.25], ["Mn", "4a", 0, 0, 0], ["Ga", "4b", 0.5, 0.5, 0.5]]}}, "notes_on_the_results": {"notes": ["Relaxed Ni₂MnGa: space group Fm-3m, 4 atoms in the primitive cell, 11.21 Å³ per atom, 8.97 g/cm³", "Neighbours: Ni has 4 Ga at 2.44 Å, 4 Mn at 2.44 Å and 6 Ni at 2.82 Å. Mn has 8 Ni at 2.44 Å and 6 Ga at 2.82 Å. Ga has 8 Ni at 2.44 Å and 6 Mn at 2.82 Å. The shortest Mn–Mn distance is 3.99 Å and Ga–Ga 3.99 Å.", "Formation energy: −0.206 eV per atom, from ferromagnetic fcc Ni (space group Fm-3m), α-Mn (space group I-43m) and α-Ga (space group Cmce).", "Magnetism: ferromagnetic, with a net moment of 3.79 μB per formula unit (μ₀M = 0.986 T). The moments within atomic spheres, whose radii are about 0.4 of each atom's shortest bond and so grow with it, are Ni 0.35, Mn 3.01 μB.", "This is the lowest state found from six collinear starts. On the structure relaxed from parallel spins, rougher runs with fewer k-points give the states these energies in meV per Mn, by the share of Mn–Mn pairs that are opposed: parallel, 0; 1/4 at 3.99 Å and half at 5.64 Å, +46; 2/3 at 3.99 Å and 1/3 at 5.64 Å, +61; half at 3.99 Å and all at 5.64 Å, +68. With each relaxed and with the full k-points, the best other state of short period lies 66 meV per Mn higher. An order that turns over less often, as with two layers up and two down, or unevenly, as with one spin in four, lies closer to parallel spins, at +46 meV per Mn in the rougher runs, but isn't counted as the best other state. At least one more order whose period is longer than the shortest in its direction lies closer too, and isn't counted either. The list leaves out further states, from +74 up.", "Band gap (LDA): none, so it is a metal. The density of states at the Fermi level, averaged over about 0.1 eV, is 0.64 per eV per atom. Its spin polarisation is 26%, in favour of the minority spin."]}, "run_times": {"this_calculation": ["LDA single point, 9 runs (spin-polarised): from 3 s (4 atoms, 9×9×9 k-mesh, light settings) to 56 s (16 atoms, 256 k-points, light settings) on 4 vCPUs, summing to 2.5 min.", "LDA relaxation, 2 runs (4 atoms, spin-polarised): 23 s (9×9×9 k-mesh, 5 steps) and 40 s (17×17×17 k-mesh, 4 steps) on 4 vCPUs.", "LDA relaxation (8 atoms, 1,323 k-points, spin-polarised, 4 steps): 17 s on 16 vCPUs (AMD EPYC).", "LDA single point with band energies (4 atoms, 17×17×17 k-mesh, bands at 177 k-points, spin-polarised): 24 s on 4 vCPUs (Intel Xeon).", "Together these used 20 vCPU-minutes."]}}